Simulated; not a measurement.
{"formula": "C10H22O4SeSn2", "space_group": "P-1", "property": "one free layer's structure and bands, and the energy to peel it off the crystal", "method": {"name": "r²SCAN+rVV10, with HSE06 for the gap that is marked so", "program": "dft", "known_error": "In our tests its exfoliation energies lay within the wide scatter of measurements for three crystals and 35% under the one measurement for a fourth, the gaps of 11 monolayers were on average a fifth narrower than tunnelling spectra give on a substrate (which itself narrows them), and the ionisation energies of three dichalcogenides were within 0.15 eV of the usual values on a substrate, so that with the narrow gaps their affinities came out 0.4 to 0.6 eV too large, while wide-gap BN's ionisation energy was 1.5 eV too small. Those tests were all without HSE06."}, "notes": ["Energies are for each Å² that the layer has in the crystal.", "Here k is in the reciprocal vectors of the layer's cell.", "The layer is polar, so its ionisation energies and affinities are for its lower face and then its upper one, by the heights in its structure.", "The layer's other figures leave out spin–orbit coupling.", "The shortest contact between the crystal's layers is H–H.", "The layer was relaxed with about 14 Å of vacuum between its images, keeping its symmetry, and wasn't tested for distortions or unstable vibrations. Its cell is converged to about 0.3% by its stress, with any steps made between relaxations in fixed cells.", "The space group and the ground state are the bulk crystal's, as are the sizes of the errors in the later notes, though their warnings about the method hold for the layer too.", "The remaining notes are on the crystal's structure and ground state.", "The gap in r²SCAN+rVV10 is typically 20 to 30% too narrow, by our tests."], "caution": "Some of these results are doubtful; see the notes after them.", "structure": {"free_layer": {"layer_group_in_its_standard_setting": "p1", "cell": {"a": 7.668, "b": 9.479, "gamma": 106.68}, "columns": ["element", "x", "y", "height_Å"], "atoms": [["Sn", 0.6216, 0.8264, -0.314], ["Sn", 0.0054, 0.3898, 0.316], ["H", 0.3948, 0.3867, -2.535], ["H", 0.4038, 0.727, -2.424], ["H", 0.1023, 0.4114, -2.313], ["H", 0.4435, 0.9213, -2.307], ["H", 0.8886, 0.4452, -2.09], ["H", 0.9028, 0.2607, -2.084], ["H", 0.9204, 0.9585, -1.762], ["H", 0.5871, 0.359, -1.749], ["H", 0.9167, 0.7727, -1.416], ["H", 0.2803, 0.802, -1.261], ["H", 0.9881, 0.9116, -0.172], ["H", 0.104, 0.6858, 0.633], ["H", 0.3564, 0.0151, 0.71], ["H", 0.8679, 0.6112, 0.997], ["H", 0.3809, 0.198, 1.31], ["H", 0.034, 0.1331, 1.377], ["H", 0.4182, 0.7852, 1.949], ["H", 0.5991, 0.706, 2.137], ["H", 0.035, 0.601, 2.202], ["H", 0.1721, 0.2859, 2.301], ["H", 0.6416, 0.9001, 2.31], ["H", 0.9324, 0.2279, 2.535], ["C", 0.9717, 0.3739, -1.804], ["C", 0.412, 0.8187, -1.746], ["C", 0.4485, 0.3623, -1.577], ["C", 0.895, 0.8726, -1.004], ["C", 0.4521, 0.4884, -0.634], ["C", 0.6176, 0.1729, 0.313], ["C", 0.4148, 0.1323, 0.515], ["C", 0.0029, 0.5974, 1.139], ["C", 0.5631, 0.8024, 1.776], ["C", 0.0416, 0.24, 1.808], ["O", 0.5996, 0.5918, -0.704], ["O", 0.6943, 0.0808, -0.107], ["O", 0.32, 0.4926, 0.083], ["O", 0.7021, 0.3061, 0.567], ["Se", 0.2931, 0.1675, -1.135]], "relaxed_in": "r²SCAN+rVV10"}, "bulk_crystal": {"cell": {"a": 8.093, "b": 9.909, "c": 10.769, "alpha": 99.57, "beta": 100.98, "gamma": 110.69}, "sites": [["Sn", "2i", 0.1286, 0.4675, 0.2924], ["Sn", "2i", 0.3024, 0.097, 0.7596], ["H", "2i", 0.0788, 0.6023, 0.953], ["H", "2i", 0.0575, 1.0026, 0.2535], ["H", "2i", 0.0493, 0.7074, 0.2742], ["H", "2i", 0.0639, 0.9864, 0.8974], ["H", "2i", 0.0254, 0.7562, 0.9291], ["H", "2i", 0.0626, 0.1612, 0.8769], ["H", "2i", 0.1276, 0.2467, 0.405], ["H", "2i", 0.1385, 0.3998, 0.0381], ["H", "2i", 0.1392, -0.0146, 0.4981], ["H", "2i", 0.1221, 0.7133, 0.441], ["H", "2i", 0.1697, 0.4081, 0.5288], ["H", "2i", 0.2881, 0.7698, 0.3518], ["H", "2i", 0.3505, 0.3931, 0.4637], ["H", "2i", 0.3713, 1.0088, 0.5314], ["H", "2i", 0.3495, 0.7272, 0.1054], ["H", "2i", 0.362, 0.592, 0.8801], ["H", "2i", 0.3158, 0.1672, 0.5297], ["H", "2i", 0.3612, 0.9088, 0.1648], ["H", "2i", 0.4241, 0.666, 0.5885], ["H", "2i", 0.4215, 0.391, 0.0321], ["H", "2i", 0.436, 0.8689, 0.0237], ["H", "2i", 0.4992, 0.8643, 0.6418], ["C", "2i", 0.0305, 0.3646, 0.0874], ["C", "2i", 0.0643, 0.0561, 0.8292], ["C", "2i", 0.151, 0.6921, 0.3466], ["C", "2i", 0.204, 0.3668, 0.4412], ["C", "2i", 0.262, 0.7365, 0.6999], ["C", "2i", 0.2784, 0.0604, 0.5545], ["C", "2i", 0.4291, 0.8455, 0.1184], ["C", "2i", 0.4407, 0.7586, 0.667], ["C", "2i", 0.4657, 0.4438, 0.7869], ["C", "2i", 0.4941, 0.5939, 0.87], ["O", "2i", 0.1567, 0.6016, 0.6853], ["O", "2i", 0.2234, 0.8447, 0.7412], ["O", "2i", 0.3328, 0.3359, 0.8], ["O", "2i", 0.432, 0.5724, 0.2826], ["Se", "2i", 0.3726, 0.2261, 0.1783]], "relaxed_in": "r²SCAN+rVV10", "starting_structure": "a measured one from the Crystallography Open Database"}}, "values": {"exfoliation_energy_meV_per_Å2": 10.8, "exfoliation_energy_meV_per_atom": 21, "layer_band_gap_eV": 4.05, "layer_gap_is_direct": null, "layer_least_direct_gap_eV": 4.05, "layer_least_direct_gap_at": "k = (0.5, −0.5)", "layer_band_gap_hse06_eV": 4.97, "layer_band_gap_with_spin_orbit_eV": 4.05, "layer_ionisation_energy_eV": [5.46, 5.57], "layer_electron_affinity_eV": [1.41, 1.52], "layer_step_in_vacuum_level_eV": 0.1, "layer_magnetic_order": "none", "layer_thickness_between_outermost_nuclei_Å": 5.07, "layer_strain_when_freed_percent": {"least": -7.2, "greatest": 0.0}, "layer_spacing_in_the_crystal_Å": 5.11, "shortest_contact_between_layers_Å": 2.25}, "ground_state": {"method": "r²SCAN+rVV10", "program": "dft", "energy_above_hull_meV_per_atom": 173, "magnetic_order": "none"}, "notes_on_the_results": {"notes": ["The layer changes its shape when it's freed, with atoms moving by up to 1.1 Å.", "The layer's gap comes out indirect, with its valence top at Γ and its conduction bottom at k = (0.5, −0.5), but by under 0.1 eV, too little for the method to settle.", "In HSE06, by the DFT code, at the same positions and without spin–orbit coupling or a dipole correction, the layer's gap is 4.97 eV, direct or nearly so. The crystal's gap in HSE06 is 4.99 eV.", "In the DFT code's r²SCAN+rVV10, with no dipole correction, the layer's gap is 4.05 eV with spin–orbit coupling and 4.05 eV without."]}, "run_times": {"this_property": ["r²SCAN+rVV10 single point, 17 runs: from 12 s (39 atoms, 9 k-points, cell with vacuum) to 23 s (78 atoms, 3×3×3 k-mesh) on 16 vCPUs (AMD EPYC), summing to 5.3 min.", "r²SCAN+rVV10 relaxation in a fixed cell, 11 runs: from 34 s (39 atoms, 9 k-points, cell with vacuum, 11 steps) to 71 s (78 atoms, 3×3×3 k-mesh, 15 steps) on 16 vCPUs (AMD EPYC), summing to 8.6 min.", "r²SCAN+rVV10 single point with band energies, 4 runs (39 atoms, 9 k-points, cell with vacuum): from 46 s (bands at 44 k-points) to 68 s (bands at 69 k-points) on 16 vCPUs (AMD EPYC), summing to 3.6 min.", "HSE06 single point with band energies, 2 runs: 25 s (39 atoms, 6 k-points, bands at 1 k-point, cell with vacuum) and 35 s (78 atoms, 8 k-points, bands at 2 k-points) on 32 vCPUs (AMD EPYC).", "r²SCAN+rVV10+SOC single point with band energies (39 atoms, 6 k-points, bands at 14 k-points, cell with vacuum): 62 s on 16 vCPUs (AMD EPYC).", "Together these used 5.5 vCPU-hours."]}}